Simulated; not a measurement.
{"formula": "RbKReBr6", "space_group": "P-31c", "property": "magnetic ground state among collinear orders", "method": {"name": "r²SCAN+rVV10", "program": "dft", "known_error": "On insulators without a U in our tests, it told rightly whether a magnet has a net moment or is an antiferromagnet in 124 of 135, missed measured ordered moments by 0.4 μB on average, and gave an order to 9 of 22 that really have none. Its competing phases and elements may have used any of our builds. Put on one zero, their energies agreed within 0.13 meV per atom in nine of ten, but about one magnetic run in fifty ended in another state."}, "notes": ["The moments are spins alone, and a site's is that within a sphere whose radius is about 0.4 of its atom's shortest bond. That holds only a third to three quarters of a 4d or 5d ion's spin.", "The values with spin–orbit coupling rest on a further run, with no atom moved and the spins started along c. All the others leave it out.", "Without a U, the gap in r²SCAN+rVV10 of a compound with moments on an open d shell can be several times too narrow.", "With spin–orbit coupling a gap in r²SCAN+rVV10 is usually too narrow, so it needn't be nearer the real one than the gap without.", "The magnetic orders were compared without spin–orbit coupling, which is strong on Re, and can change which is lowest."], "caution": "Some of these results are doubtful; see the notes after them.", "values": {"magnetic_order": "antiferromagnetic", "kind_of_order_is_decided_in_this_method": true, "net_moment_μB_per_formula_unit": 0.0, "site_moments_μB": {"Re": [1.96, -1.96], "Br": [0.04, -0.04]}, "with_spin_orbit": {"sizes_of_spin_moments_μB": {"Re": 1.92}}, "without_it_on_the_same_k_points": {"sizes_of_spin_moments_μB": {"Re": 1.96}}, "list_of_orders": [{"order": "spins opposed in 2/3 of the Re–Re pairs at 7.35 Å", "energy_meV_per_magnetic_atom": -3.8}, {"order": "the ground state's order (spins opposed in all of the Re–Re pairs at 7.35 Å)", "energy_meV_per_magnetic_atom": -3.7}, {"order": "spins opposed in half of the Re–Re pairs at 7.35 Å", "energy_meV_per_magnetic_atom": -3.2}, {"order": "spins opposed in 1/3 of the Re–Re pairs at 7.35 Å", "energy_meV_per_magnetic_atom": -2.6}, {"order": "parallel spins", "energy_meV_per_magnetic_atom": 0}]}, "structure": {"cell": {"a": 8.005, "c": 11.42}, "sites": [["Rb", "2c", "1/3", "2/3", 0.25], ["K", "2b", 0, 0, 0], ["Re", "2d", "2/3", "1/3", 0.25], ["Br", "12i", 0.0812, 0.4065, 0.6217]], "relaxed_in": "r²SCAN+rVV10", "starting_structure": "a calculated one from the Alexandria database"}, "ground_state": {"method": "r²SCAN+rVV10", "program": "dft", "energy_above_hull_meV_per_atom": 98}, "notes_on_the_results": {"notes": ["By their coarse meshes of k-points, the list's energies can be several meV off.", "Spins are opposed in all of the Re–Re pairs at 7.35 Å and in none at 8.01 Å. The spins form alternating (001) layers, 5.7 Å apart. With its spins parallel, the net moment is 3.00 μB per formula unit, which counts the spin outside the spheres too.", "This is the lowest state found from six collinear starts. The list's distances and energies, per Re, are from rougher runs with fewer k-points, on the structure relaxed from parallel spins. With the full k-points, and relaxed only where that promised a gain, this state lies 3.7 meV per Re below parallel spins. Relaxing this order promised next to no gain, so its structure is the one to which the parallel start relaxed. The order that is lowest in the list has no final run to set against this one, so the pattern of the opposed spins is in doubt. The list leaves out the state without moments, which lies at +1414."]}}